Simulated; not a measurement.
{"material": "P4/nmm LaOBr(001) on Fm-3m Au(100)", "what": "A dielectric film's permittivity, and the inverse capacitance of its ideal interface, calculated in r²SCAN+rVV10", "check_against_measurements": "The interface capacitance from this method failed its check against measurements, so it is only an ideal, abrupt interface's and shouldn't be taken for a real device's. On six measured capacitors it did worse than guessing, being about 60 m²/F too low for two of amorphous Al₂O₃, for which sapphire stood in, and from 7 too low to 9 too high for the others. The permittivities were far better than guessing, but also missed the bars that were set beforehand: the static one through a few crystals with soft modes, and the electronic one narrowly.", "cell": {"method": "Both lattices are from r²SCAN+rVV10 in VASP, and the electrode is strained to fit the film. This is the pair's smallest fit, whose faces needn't be those that would grow. The learned potential PET-MAD, with D3's dispersion, relaxed 32 placings and chose the endings and how the two lie. r²SCAN+rVV10 in our DFT code then relaxed the stack to 0.01 eV/Å, within any symmetry that it nearly had, and with the electrode's last 3 Å held where that potential left it. The DFT runs have no spin. It wasn't searched for unstable modes, and nothing tests whether the two would react.", "film": {"bulk_lattice_lengths_A": [4.143, 4.143, 7.401], "atoms": 30, "thickness_between_outer_atoms_A": 35.2, "plane_at_the_interface_before_relaxing": "1 Br"}, "electrode": {"bulk_lattice_lengths_A": [4.112, 4.112, 4.112], "atoms": 10, "thickness_between_outer_atoms_A": 8.1, "plane_at_the_interface_before_relaxing": "2 Au", "strain_in_the_plane": "+0.8% and +0.8%"}, "shortest_distance_across": "2.98 Å, from the electrode's Au to the film's Br"}, "definitions": "The permittivity is along the film's normal. For a film of thickness t, 1/C per area is t/(ε ε₀) plus this one interface's inverse capacitance, and a capacitor's other interface adds its own. t counts from where the film would begin if all its atoms had the density of its middle, and each Å by which that plane is moved into the film adds 11.29/ε m²/F. A negative value only means that the film acts thinner than t. The added oxide thickness is the same quantity in Å of SiO₂. The electrode's imperfect screening is included. A small part of that, the Fermi level's rise within its bands, was worked out from its levels outside the program. Here t counts from 1.97 Å above the electrode's highest atom. Our DFT code's own output counts t from the input's dielectric_boundary, midway between the two sides, and lacks that small part, so it prints another value.", "with_relaxed_ions": {"method": "r²SCAN+rVV10, on 6×6 k-points with 0.15 eV of Gaussian smearing. A charged sheet over the film draws in 3×10¹² electrons per cm², and the values come from a straight line through the potential's change in the film. The ions relax in its field, at 0 K, with the film free along its normal and in shear but clamped in its plane. Constant forces cancel those that the first relaxation left.", "program": "Our DFT code (PAW, 500 eV)", "known_error": "The permittivity was a median of 4% from measurements at room temperature, on 39 crystals, but four of the five measured above 30 came out 18 to 110% too high. The inverse capacitance failed its check, and in trials on about 40 stacks a thicker film, a tighter relaxation or an electrode's finer k-mesh moved it by up to 0.8 m²/F, but for one that then fell into another structure. Along one direction, this crystal's permittivity was 37% too high in a stack and 23% in the bulk.", "errors_from_the_lines_bend_and_any_leak_alone": {"permittivity": 0.04, "inverse_capacitance_m2_per_F": 0.07}, "static_permittivity": 11.1, "inverse_interface_capacitance_m2_per_F": 2.8, "added_oxide_thickness_A": 1.0}, "with_frozen_ions": {"method": "r²SCAN+rVV10, on 6×6 k-points with 0.15 eV of Gaussian smearing. A charged sheet over the film draws in 3×10¹² electrons per cm², and the values come from a straight line through the potential's change in the film. The ions are frozen.", "program": "Our DFT code (PAW, 500 eV)", "known_error": "The permittivity was 5% too high on average, against 36 measured crystals. This inverse capacitance wasn't compared with measurements. A k-mesh twice as fine moved it by up to 0.3 m²/F on ten electrodes. VASP repeated it within 0.5 on five of the six stacks that had a value in both codes.", "errors_from_the_lines_bend_and_any_leak_alone": {"permittivity": 0.002, "inverse_capacitance_m2_per_F": 0.03}, "electronic_permittivity": 4.26, "inverse_interface_capacitance_m2_per_F": 2.6, "added_oxide_thickness_A": 0.9}, "bulk_crystal": {"method": "The dielectric response of the film's bulk crystal in r²SCAN+rVV10, along the film's normal, at 0 K and in a fixed cell", "program": "our DFT code", "known_error": "Against measurements, the electronic value was 5% too high on average (41 crystals). The static one was a median of 5% off (43), but up to 60% too high where a mode is soft, and over three times too high in rutile.", "pressure_at_this_lattice_GPa": 0.1, "static_permittivity": 11.1, "electronic_permittivity": 4.27}, "structure": {"about": "As relaxed above. The first 30 atoms are the film's.", "cell_in_the_plane_A": [[4.143, 0.0], [0.0, 4.143]], "symbols": "Br La O O La Br Br La O O La Br Br La O O La Br Br La O O La Br Br La O O La Br Au Au Au Au Au Au Au Au Au Au", "positions_A": "2.05 0.01 52.21; -0.02 2.08 50.63; -0.02 0.01 49.44; 2.05 2.08 49.44; 2.05 0.01 48.24; -0.02 2.08 46.75; 2.05 0.01 44.70; -0.02 2.08 43.21; -0.02 0.01 42.02; 2.05 2.08 42.02; 2.05 0.01 40.82; -0.02 2.08 39.33; 2.05 0.01 37.28; -0.02 2.08 35.79; -0.02 0.01 34.59; 2.05 2.08 34.59; 2.05 0.01 33.40; -0.02 2.08 31.91; 2.05 0.01 29.86; -0.02 2.08 28.37; -0.02 0.01 27.17; 2.05 2.08 27.17; 2.05 0.01 25.98; -0.02 2.08 24.49; 2.05 0.01 22.44; 4.13 2.08 20.95; -0.02 4.16 19.76; 2.05 2.08 19.76; 2.05 4.16 18.56; 4.13 2.08 17.04; 2.05 0.01 6.00; 2.05 2.08 8.01; 2.05 0.01 10.03; 2.05 2.08 12.07; 2.05 0.01 14.08; 4.13 2.08 6.00; 4.13 0.01 8.01; 4.13 2.08 10.05; 4.13 0.01 12.07; 4.13 2.08 14.06"}, "run_times": ["structure search with the learned potential PET-MAD and D3 (40 atoms): 78 s on 16 vCPUs (AMD EPYC).", "r²SCAN+rVV10 relaxation of the stack in our DFT code (40 atoms): 74 s on 16 vCPUs (AMD EPYC).", "r²SCAN+rVV10 gating of the stack with frozen ions in our DFT code (40 atoms): 114 s on 16 vCPUs (AMD EPYC).", "r²SCAN+rVV10 gating of the stack with relaxed ions in our DFT code (40 atoms): 343 s on 16 vCPUs (AMD EPYC).", "r²SCAN+rVV10 dielectric response of the bulk crystal in our DFT code (6 atoms): 66 s on 16 vCPUs (Intel Xeon)."]}